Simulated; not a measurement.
{"formula": "CaLaMgTaO6", "space_group": "Pc", "property": "quasiparticle band gap", "method": {"name": "G₀W₀ from r²SCAN with the DFT code's correction for the incomplete basis and the self-energy's off-diagonal terms, without phonons or spin–orbit coupling, but for the values that name the coupling", "program": "The DFT code, with the basis correction and the off-diagonal terms from", "known_error": "In our tests on 3 compounds of La or Th, G₀W₀ from r²SCAN with the basis correction and the off-diagonal terms missed 3 measured band gaps by 0.4 eV on average (by 7% in the median) and by 0.6 at worst, and was always too wide. Spin–orbit coupling was included in those tests."}, "notes": ["For the gap with spin–orbit coupling, each band edge is moved as the coupling moves it in r²SCAN.", "Excitons absorb light below this gap: by some tens of meV in a covalent semiconductor, by up to several tenths of an eV in an oxide, and by 1 to 4 eV where molecular ions or separate groups, such as NO₂⁻ or VO₄³⁻, hold them.", "Coordinates of k are in the reciprocal axes of the conventional cell."], "structure": {"cell": {"a": 5.54, "b": 5.644, "c": 9.63, "beta": 125.04}, "sites": [["Ca", "2a", 0, 0.2026, 0], ["La", "2a", 0.4777, 0.2885, 0.4974], ["Mg", "2a", 0.2373, 0.2501, 0.7493], ["Ta", "2a", 0.7358, 0.2481, 0.2473], ["O", "2a", 0.0648, 0.0441, 0.2923], ["O", "2a", 0.4036, 0.4478, 0.2035], ["O", "2a", 0.4879, 0.0357, 0.7024], ["O", "2a", 0.5854, 0.2736, 0.0053], ["O", "2a", 0.8976, 0.2211, 0.4927], ["O", "2a", 0.9841, 0.465, 0.7983]], "relaxed_in": "r²SCAN", "starting_structure": "a calculated one from the Materials Project"}, "values": {"band_gap_eV": 6.48, "gap_type": "indirect, but nearly direct", "valence_top_at": "near k = (0.39, 0.01, −0.57)", "conduction_bottom_at": "Γ", "least_direct_gap_eV": 6.52, "least_direct_gap_at": "Γ", "numerical_error_eV": 0.26, "quasiparticle_weight_at_valence_top": 0.77, "quasiparticle_weight_at_conduction_bottom": 0.81, "gap_between_the_same_states_in_r²SCAN_eV": 4.71, "gap_between_the_same_states_with_bare_exchange_eV": 16.0, "band_gap_with_spin_orbit_eV": 6.44, "least_direct_gap_with_spin_orbit_eV": 6.47}, "ground_state": {"method": "r²SCAN", "program": "dft", "energy_above_hull_meV_per_atom": 0, "band_gap_eV": 4.71, "band_gap_with_spin_orbit_eV": 4.67, "magnetic_order": "none"}, "notes_on_the_results": {"notes": ["Other k-points, in another valley or along a flat band, lie so near an edge in energy that whether the gap is direct is too close to tell. Taken at face value, the valence band is 0.03 eV lower at the zone-boundary point k = (0, 0.5, 0) than at a point near k = (0.39, 0.01, −0.57), and the conduction band is 0.04 eV higher at the zone-boundary point k = (0.5, 0, 0) than at Γ.", "On 32 k-points, with the screening and the empty bands cut off at 100 eV, G₀W₀'s gap is an unconverged 6.52 eV between the two states that form the edges with the basis correction, but before the bands mix. Extrapolating the mesh, from 8 and 32 points, changes that by 0.00 eV. The DFT code's own correction for the incomplete basis, taken from two further runs on that finer mesh, one without it and one with it and with the program's own choice of bands and screening cutoff, changes it by +0.14 eV. The self-energy's off-diagonal terms, which let the bands mix, are from one more run on that mesh, with more bands, and change the gap by −0.19 eV. An edge lies between the mesh's points, where the correction is interpolated. The numerical error is about ±0.26 eV, mostly from the basis. The basis's share of that error isn't measured for this crystal, but is taken as 40% of the correction, and at least 0.25 eV. That of the mixing is taken as 1% of the gap.", "r²SCAN can mix the empty f levels of La with the d levels, which the off-diagonal terms can undo.", "The weights Z, the gaps between the same states and any remark on the bands' order are for the states before they mix.", "The compact f levels of La converge very slowly with the basis in GW, so where they form a band edge, the gap rests on the DFT code's correction for that basis, and may be off by a few tenths of an eV.", "The quasiparticle equation is linearised, but for the off-diagonal terms' effect, which is the difference between its roots with and without them. The weights Z are from the runs without the basis correction.", "The DFT code gives the quasiparticle levels and their correction for the basis, and our own scripts extrapolate them in k-points and interpolate them onto a denser mesh of k-points."]}, "run_times": {"this_property": ["G₀W₀@r²SCAN quasiparticle energies with their ground state (20 atoms, 8 k-points, 640 bands, 100 eV screening cutoff): 82 s on 4 vCPUs (Intel Xeon).", "G₀W₀@r²SCAN quasiparticle energies with their ground state (20 atoms, 32 k-points, 640 bands, 100 eV screening cutoff): 75 s on 16 vCPUs (AMD EPYC).", "r²SCAN single point with band energies, 2 runs (20 atoms, 36 k-points): 9 s (bands at 1 k-point) and 24 s (bands at 8 k-points) on 4 vCPUs.", "G₀W₀@r²SCAN quasiparticle energies without the basis correction, with their ground state (20 atoms, 32 k-points, 640 bands, 100 eV screening cutoff): 8.8 min on 4 vCPUs (Intel Xeon).", "G₀W₀@r²SCAN quasiparticle energies with the basis correction, with their ground state (20 atoms, 32 k-points, 452 bands, 100 eV screening cutoff): 13 min on 4 vCPUs (Intel Xeon).", "G₀W₀@r²SCAN quasiparticle energies with the basis correction and off-diagonal terms, with their ground state (20 atoms, 32 k-points, 571 bands, 100 eV screening cutoff): 28 min on 4 vCPUs (Intel Xeon).", "r²SCAN+SOC single point with band energies (20 atoms, 36 k-points, with a search for the band edges over many further k-points): 18 s on 16 vCPUs (AMD EPYC).", "Together these used 3.9 vCPU-hours."]}}